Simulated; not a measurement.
{"formula": "Y2AgC", "space_group": "R-3m", "property": "magnetic ground state among collinear orders", "method": {"name": "r²SCAN", "program": "dft", "known_error": "On metals with no moment on V to Ni or in an f shell in our tests, it told rightly whether a magnet has a net moment or is an antiferromagnet in 4 of 7, gave moments to 7 of 18 that have no magnetic order, and made weak magnets' moments several times too large. Its competing phases and elements may have used any of our builds. Put on one zero, their energies agreed within 0.13 meV per atom in nine of ten, but about one magnetic run in fifty ended in another state."}, "notes": ["The moments are spins alone, and a site's is that within a sphere whose radius is about 0.4 of its atom's shortest bond.", "The polarisation is averaged over about 0.1 eV."], "caution": "Some of these results are doubtful; see the notes after them.", "values": {"magnetic_order": "ferromagnetic", "kind_of_order_is_decided_in_this_method": false, "net_moment_μB_per_formula_unit": 0.74, "magnetisation_T": 0.1, "site_moments_μB": {"Y": 0.09, "Ag": 0.07, "C": -0.05}, "spin_polarisation_at_fermi_level_percent": 60, "list_of_orders": [{"order": "parallel spins", "energy_meV_per_magnetic_atom": 0}, {"order": "no moments", "energy_meV_per_magnetic_atom": 19.5}]}, "structure": {"cell": {"a": 3.663, "c": 21.863}, "sites": [["Y", "6c", 0, 0, 0.2274], ["Ag", "3a", 0, 0, 0], ["C", "3b", 0, 0, 0.5]], "relaxed_in": "r²SCAN", "starting_structure": "a calculated one from the Alexandria database"}, "ground_state": {"method": "r²SCAN", "program": "dft", "energy_above_hull_meV_per_atom": 57}, "notes_on_the_results": {"notes": ["By their coarse meshes of k-points, the list's energies can be several meV off.", "The magnetic order is undecided, since no order with opposed spins was tried. The values are for parallel spins. DFT often gives a metal weak moments that the real one lacks, so this one's may not be real.", "This is the lowest state found from two collinear starts. The list's distances and energies, per Y or Ag atom, are from rougher runs with fewer k-points, on the structure relaxed from parallel spins. With the two compared states relaxed and with the full k-points, the best other state lies 17.5 meV per Y or Ag atom higher."]}}